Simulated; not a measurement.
{"material": "Ti₂AlN on α-Ga₂O₃(0001)", "family": "contacts to zinc oxide and gallium oxide", "design": {"semiconductor": "alpha-Ga2O3", "face": "(0001)", "contact": "Ti2AlN"}, "name": "Ti₂AlN on α-Ga₂O₃(0001)", "semiconductor": "alpha-Ga2O3", "semiconductor_face": "(0001)", "contact": "Ti2AlN", "contact_structure": "MAX phase", "contact_space_group": "P6_3/mmc", "spin": "none, so any magnetic order is left out", "terminating_element": null, "segregated_element": null, "method": "Periodic cells of alternating semiconductor and contact, each with two interfaces and its own orientation of the contact, which takes the strain. The learned potential PET-MAD chose each cell's endings and arrangement. Our DFT code then relaxed all but the semiconductor's middle in r²SCAN (PAW, 480 eV). A barrier joins r²SCAN's Fermi level to the bulk's HSE06 band edges through the electrostatic potential in that middle, with spin–orbit coupling in the valence edge. It and the interface energy are means of the cell's two interfaces. The interface energy is against the bulk semiconductor and the strained contact, whose strain energy is the learned potential's, at the chemical potentials given, which are in the middle of any range that is left free, and against the pure element for any added atoms. That with no reservoir has each cell at the potentials that favour it least, of those that the two crystals allow. A relaxation has settled once its forces are under 0.12 eV/Å and the next step promises under 0.03 eV, or once they are under 0.35 eV/Å and two steps have gained under 0.03 eV.", "check_against_measurements": {"summary": "This method failed its comparison with measurements on such contacts. Against published electron barriers of 28 contacts on ZnO and β-Ga₂O₃, it was 0.57 eV off (root mean square), and 0.28 eV too low on average. The difference between two contacts was 0.75 eV off, which is worse than the 0.25 eV of predicting none, as it makes barriers vary with the metal far more than measured ones do. Compounds and interface energies are unchecked. That comparison came before the search was made to favour stoichiometric faces, and a rerun of most of its cases was still worse than predicting none. The calculated gaps of ZnO and β-Ga₂O₃ are only 2.50 and 4.19 eV, against a measured 3.35 (as quoted in Allen's thesis, University of Canterbury, 2008) and 4.88 (as quoted by Mock et al., Physical Review B 96, 245205, 2017), so hole barriers are probably too low. So these values are this method's, and aren't known to be a real contact's.", "properties": {}}, "notes": ["every interface is clean and at 0 K; the search lets the outer 3 to 4 Å of each crystal mix, which for a reactive metal can take up most or all of the contact, as that may be only 11 Å thick", "the search is short and can miss the lowest arrangement, and the barriers have no image lowering or band bending", "the k-mesh is shifted to leave out the zone's centre, so states at a band's very edge aren't sampled; a negative barrier means that the Fermi level lies in the band, and its size is rough", "VASP supplied the band edges' small steps from the k-mesh to the true extrema, and the spin–orbit shift", "in choosing the cells, any more or less O than a stoichiometric face has was priced at whichever end of the semiconductor's range of chemical potentials favours it least"], "caution": "Some of these results are doubtful; see the notes after them.", "electron_barrier_eV": -0.49, "hole_barrier_eV": 5.12, "hse06_band_gap_eV": 4.62, "interface_energy_J_per_m2": -4.22, "interface_energy_with_no_reservoir_J_per_m2": -0.36, "values_are": "means over the cells", "cells_without_a_result": 0, "barrier_standard_error_eV": 0.38, "barrier_standard_error_is": "from the difference between a cell's two interfaces", "chemical_potentials_against_the_elements_eV": {"Ga": -2.59, "O": -1.72, "Ti": -0.86, "Al": -1.73, "N": -1.73}, "cells": [{"contact_face": "(0001)", "contact_strains_percent": [-3.3, -3.3], "area_angstrom2": 43.0, "formula": "Al12Ga40N18O66Ti36", "electron_barrier_eV": -0.49, "hole_barrier_eV": 5.12, "interface_energy_J_per_m2": -4.22, "rough_electron_barriers_at_the_semiconductors_upper_and_lower_faces_from_the_field_in_its_middle_eV": [-0.11, -0.87], "k_mesh": [6, 4, 1], "largest_force_eV_per_angstrom": 0.083, "relaxation_settled": true, "thickest_mixed_layer_angstrom": 0.0, "contact_atoms": 66, "contact_atoms_over_3.6_angstrom_from_the_semiconductors": 42, "structure_from_the_learned_potential": {"lattice_angstrom": [[4.984, 0.0, 0.0], [0.0, 8.633, 0.0], [-1.661, 0.008, 41.724]], "species": ["Ti", "Ti", "Ti", "Ti", "Ti", "Ti", "N", "N", "N", "N", "N", "N", "Ti", "Ti", "Ti", "Ti", "Ti", "Ti", "O", "O", "O", "O", "O", "O", "Ga", "Ga", "Ga", "Ga", "O", "O", "O", "O", "O", "O", "Ga", "Ga", "Ga", "Ga", "O", "O", "O", "O", "O", "O", "Ga", "Ga", "Ga", "Ga", "O", "O", "O", "O", "O", "O", "Ga", "Ga", "Ga", "Ga", "O", "O", "O", "O", "O", "O", "Ga", "Ga", "Ga", "Ga", "O", "O", "O", "O", "O", "O", "Ga", "Ga", "Ga", "Ga", "O", "O", "O", "O", "O", "O", "Ga", "Ga", "Ga", "Ga", "O", "O", "O", "O", "O", "O", "Ga", "Ga", "Ga", "Ga", "O", "O", "O", "O", "O", "O", "Ga", "Ga", "Ga", "Ga", "O", "O", "O", "O", "O", "O", "Ga", "Ga", "Ga", "Ga", "O", "O", "O", "O", "O", "O", "Ti", "Ti", "Ti", "Ti", "Ti", "Ti", "N", "N", "N", "N", "N", "N", "Ti", "Ti", "Ti", "Ti", "Ti", "Ti", "Al", "Al", "Al", "Al", "Al", "Al", "Ti", "Ti", "Ti", "Ti", "Ti", "Ti", "N", "N", "N", "N", "N", "N", "Ti", "Ti", "Ti", "Ti", "Ti", "Ti", "Al", "Al", "Al", "Al", "Al", "Al"], "cartesian_positions_angstrom": [[3.324, 2.864, -15.096], [0.832, 7.18, -15.096], [0.822, 4.316, -15.097], [3.314, -0.001, -15.097], [0.838, 1.441, -15.096], [3.33, 5.758, -15.096], [0.001, -0.002, -13.969], [2.493, 4.314, -13.969], [0.001, 2.875, -13.906], [2.493, 7.192, -13.906], [0.001, 5.753, -13.882], [2.493, 1.436, -13.882], [1.702, 5.725, -12.737], [1.667, 2.926, -12.737], [4.194, 1.408, -12.737], [4.159, 7.242, -12.737], [4.107, 4.294, -12.735], [1.615, 8.611, -12.735], [0.723, 4.3, -11.398], [3.215, 8.616, -11.398], [0.874, 1.539, -11.399], [3.367, 5.855, -11.399], [0.9, 7.105, -11.399], [3.392, 2.788, -11.399], [0.002, 5.754, -10.239], [2.494, 1.437, -10.239], [2.494, 7.193, -9.901], [0.002, 2.876, -9.901], [4.04, 1.448, -9.052], [1.548, 5.764, -9.052], [4.223, 4.411, -9.05], [1.73, 0.094, -9.051], [4.205, 7.086, -9.05], [1.713, 2.77, -9.05], [2.494, 4.316, -8.166], [0.001, 8.632, -8.166], [2.492, 1.438, -7.467], [0.0, 5.755, -7.467], [3.262, 3.017, -6.79], [0.984, 4.3, -6.789], [3.476, 8.616, -6.79], [0.741, 1.314, -6.789], [0.769, 7.334, -6.79], [3.233, 5.631, -6.789], [0.0, 2.877, -5.894], [2.492, 7.194, -5.894], [4.984, -0.001, -5.293], [2.492, 4.316, -5.293], [1.744, 8.514, -4.538], [4.215, 1.57, -4.538], [1.518, 2.866, -4.537], [4.237, 4.197, -4.538], [1.724, 5.885, -4.537], [4.01, 7.182, -4.538], [2.492, 1.439, -3.657], [0.0, 5.755, -3.657], [0.0, 2.878, -3.064], [2.492, 7.194, -3.064], [0.757, 4.445, -2.24], [3.249, 2.75, -2.24], [0.979, 1.439, -2.24], [3.249, 0.128, -2.24], [0.757, 7.066, -2.24], [3.471, 5.755, -2.24], [2.492, 4.316, -1.417], [0.0, 0.0, -1.417], [2.492, 1.439, -0.823], [0.0, 5.755, -0.823], [4.228, 1.311, 0.0], [1.736, 3.006, 0.0], [4.005, 4.316, 0.0], [1.736, 5.627, 0.0], [4.228, 7.322, 0.0], [1.513, 8.633, 0.0], [0.0, 2.878, 0.823], [2.492, 7.194, 0.823], [2.492, 4.316, 1.417], [4.984, 8.633, 1.417], [3.249, 5.884, 2.24], [0.757, 4.188, 2.24], [3.471, 2.878, 2.24], [0.757, 1.567, 2.24], [3.249, 8.505, 2.24], [0.979, 7.194, 2.24], [0.0, 5.755, 3.064], [2.492, 1.439, 3.064], [0.0, 2.878, 3.657], [2.492, 7.194, 3.657], [1.727, 2.748, 4.526], [4.235, 4.439, 4.526], [1.518, 5.764, 4.526], [4.219, 7.064, 4.526], [1.742, 0.122, 4.526], [4.01, 1.448, 4.526], [2.493, 4.317, 5.297], [4.984, 8.633, 5.296], [0.001, 5.756, 5.894], [2.492, 1.44, 5.893], [0.745, 7.322, 6.775], [0.985, 4.329, 6.775], [3.237, 3.005, 6.774], [3.478, 0.013, 6.775], [3.259, 5.618, 6.777], [0.766, 1.301, 6.777], [4.985, 2.878, 7.475], [2.493, 7.195, 7.475], [2.494, 4.317, 8.165], [4.986, 8.633, 8.165], [1.739, 8.539, 9.029], [4.202, 1.551, 9.029], [1.71, 5.867, 9.029], [4.231, 4.222, 9.029], [1.549, 2.862, 9.032], [4.041, 7.178, 9.032], [0.004, 5.756, 9.921], [2.496, 1.439, 9.921], [0.004, 2.878, 10.231], [2.496, 7.195, 10.231], [3.201, 0.025, 11.365], [0.709, 4.342, 11.365], [3.412, 5.854, 11.365], [0.919, 1.537, 11.365], [0.878, 7.074, 11.366], [3.37, 2.758, 11.366], [1.692, 2.9, 12.752], [4.184, 7.216, 12.752], [1.672, 5.726, 12.753], [4.164, 1.409, 12.753], [1.636, 0.015, 12.753], [4.128, 4.332, 12.753], [3.322, 8.634, 13.997], [0.83, 4.317, 13.997], [0.841, 7.193, 13.997], [3.333, 2.876, 13.997], [0.838, 1.448, 13.997], [3.33, 5.764, 13.997], [0.006, 2.881, 15.189], [2.498, 7.198, 15.189], [0.005, 5.759, 15.191], [2.498, 1.443, 15.191], [0.005, 0.003, 15.194], [2.497, 4.32, 15.194], [1.665, 2.885, 17.44], [4.157, 1.446, 17.44], [1.665, 5.762, 17.44], [4.157, 4.323, 17.44], [1.665, 0.007, 17.44], [4.157, 7.201, 17.44], [0.002, 2.883, 19.703], [2.494, 1.444, 19.704], [0.002, 5.76, 19.704], [2.494, 4.322, 19.704], [0.002, 0.005, 19.704], [2.494, 7.199, 19.703], [0.832, 4.323, 20.898], [3.325, 2.884, 20.898], [0.832, 7.2, 20.898], [3.325, 5.762, 20.898], [0.832, 1.445, 20.898], [3.325, 0.006, 20.898], [1.663, 2.884, 22.097], [4.155, 1.445, 22.097], [1.663, 5.762, 22.097], [4.155, 4.323, 22.097], [1.663, 0.006, 22.097], [4.155, 7.201, 22.097], [0.003, 2.884, 24.353], [2.495, 1.446, 24.353], [0.003, 5.762, 24.353], [2.495, 4.324, 24.353], [0.003, 0.007, 24.353], [2.495, 7.201, 24.353]]}, "structure_relaxed_in_r2scan": {"lattice_angstrom": [[4.984, 0.0, 0.0], [0.0, 8.633, 0.0], [-1.659, 0.006, 41.742]], "species": ["Ti", "Ti", "Ti", "Ti", "Ti", "Ti", "N", "N", "N", "N", "N", "N", "Ti", "Ti", "Ti", "Ti", "Ti", "Ti", "O", "O", "O", "O", "O", "O", "Ga", "Ga", "Ga", "Ga", "O", "O", "O", "O", "O", "O", "Ga", "Ga", "Ga", "Ga", "O", "O", "O", "O", "O", "O", "Ga", "Ga", "Ga", "Ga", "O", "O", "O", "O", "O", "O", "Ga", "Ga", "Ga", "Ga", "O", "O", "O", "O", "O", "O", "Ga", "Ga", "Ga", "Ga", "O", "O", "O", "O", "O", "O", "Ga", "Ga", "Ga", "Ga", "O", "O", "O", "O", "O", "O", "Ga", "Ga", "Ga", "Ga", "O", "O", "O", "O", "O", "O", "Ga", "Ga", "Ga", "Ga", "O", "O", "O", "O", "O", "O", "Ga", "Ga", "Ga", "Ga", "O", "O", "O", "O", "O", "O", "Ga", "Ga", "Ga", "Ga", "O", "O", "O", "O", "O", "O", "Ti", "Ti", "Ti", "Ti", "Ti", "Ti", "N", "N", "N", "N", "N", "N", "Ti", "Ti", "Ti", "Ti", "Ti", "Ti", "Al", "Al", "Al", "Al", "Al", "Al", "Ti", "Ti", "Ti", "Ti", "Ti", "Ti", "N", "N", "N", "N", "N", "N", "Ti", "Ti", "Ti", "Ti", "Ti", "Ti", "Al", "Al", "Al", "Al", "Al", "Al"], "cartesian_positions_angstrom": [[3.322, 2.869, -15.1], [0.829, 7.186, -15.1], [0.819, 4.318, -15.099], [3.311, 0.001, -15.099], [0.833, 1.442, -15.098], [3.326, 5.759, -15.098], [-0.001, -0.001, -13.977], [2.491, 4.315, -13.977], [-0.0, 2.876, -13.919], [2.492, 7.192, -13.919], [-0.001, 5.755, -13.899], [2.491, 1.439, -13.899], [1.696, 5.732, -12.743], [1.669, 2.917, -12.743], [4.188, 1.416, -12.743], [4.161, 7.233, -12.743], [4.121, 4.297, -12.744], [1.629, 8.613, -12.744], [0.704, 4.29, -11.36], [3.196, 8.607, -11.36], [0.875, 1.561, -11.362], [3.368, 5.878, -11.362], [0.916, 7.094, -11.361], [3.409, 2.777, -11.361], [0.001, 5.754, -10.244], [2.493, 1.437, -10.244], [2.493, 7.193, -9.94], [0.001, 2.877, -9.94], [4.034, 1.454, -9.022], [1.542, 5.771, -9.022], [4.229, 4.412, -9.022], [1.737, 0.095, -9.022], [4.2, 7.079, -9.021], [1.708, 2.763, -9.021], [2.493, 4.315, -8.178], [0.001, 8.632, -8.179], [2.493, 1.438, -7.494], [0.001, 5.755, -7.494], [3.252, 3.013, -6.759], [0.985, 4.31, -6.759], [3.477, 8.626, -6.759], [0.749, 1.308, -6.759], [0.76, 7.33, -6.759], [3.242, 5.625, -6.759], [0.001, 2.877, -5.904], [2.493, 7.194, -5.904], [4.985, -0.0, -5.307], [2.493, 4.316, -5.307], [1.74, 8.507, -4.505], [4.224, 1.569, -4.504], [1.514, 2.874, -4.504], [4.232, 4.19, -4.505], [1.732, 5.885, -4.504], [4.006, 7.19, -4.504], [2.492, 1.439, -3.657], [0.0, 5.755, -3.657], [0.0, 2.878, -3.064], [2.492, 7.194, -3.064], [0.757, 4.445, -2.24], [3.249, 2.75, -2.24], [0.979, 1.439, -2.24], [3.249, 0.128, -2.24], [0.757, 7.066, -2.24], [3.471, 5.755, -2.24], [2.492, 4.316, -1.417], [0.0, 0.0, -1.417], [2.492, 1.439, -0.823], [0.0, 5.755, -0.823], [4.228, 1.311, 0.0], [1.736, 3.006, 0.0], [4.005, 4.316, 0.0], [1.736, 5.627, 0.0], [4.228, 7.322, 0.0], [1.513, 8.633, 0.0], [0.0, 2.878, 0.823], [2.492, 7.194, 0.823], [2.492, 4.316, 1.417], [4.984, 8.633, 1.417], [3.249, 5.884, 2.24], [0.757, 4.188, 2.24], [3.471, 2.878, 2.24], [0.757, 1.567, 2.24], [3.249, 8.505, 2.24], [0.979, 7.194, 2.24], [0.0, 5.755, 3.064], [2.492, 1.439, 3.064], [0.0, 2.878, 3.657], [2.492, 7.194, 3.657], [1.734, 2.749, 4.494], [4.23, 4.444, 4.494], [1.514, 5.758, 4.494], [4.226, 7.066, 4.494], [1.738, 0.128, 4.494], [4.006, 1.441, 4.494], [2.493, 4.317, 5.311], [4.985, 8.634, 5.312], [0.001, 5.757, 5.906], [2.493, 1.44, 5.906], [0.754, 7.327, 6.739], [0.984, 4.32, 6.739], [3.246, 3.01, 6.739], [3.477, 0.004, 6.739], [3.248, 5.624, 6.739], [0.756, 1.307, 6.739], [4.985, 2.879, 7.505], [2.493, 7.196, 7.505], [2.493, 4.318, 8.18], [4.986, 8.635, 8.18], [1.743, 8.539, 8.991], [4.199, 1.559, 8.99], [1.707, 5.876, 8.99], [4.234, 4.222, 8.991], [1.539, 2.858, 8.991], [4.032, 7.175, 8.991], [0.002, 5.758, 9.955], [2.494, 1.441, 9.955], [0.002, 2.881, 10.239], [2.494, 7.197, 10.239], [3.178, 0.036, 11.322], [0.686, 4.353, 11.322], [3.425, 5.87, 11.324], [0.933, 1.553, 11.324], [0.878, 7.054, 11.322], [3.37, 2.738, 11.322], [1.698, 2.896, 12.747], [4.19, 7.213, 12.747], [1.669, 5.727, 12.746], [4.162, 1.411, 12.746], [1.643, 0.02, 12.747], [4.136, 4.337, 12.747], [3.322, 8.634, 13.976], [0.83, 4.318, 13.976], [0.843, 7.192, 13.979], [3.335, 2.876, 13.979], [0.839, 1.45, 13.978], [3.331, 5.767, 13.978], [0.004, 2.882, 15.164], [2.496, 7.199, 15.164], [0.005, 5.758, 15.168], [2.497, 1.441, 15.168], [0.005, 0.003, 15.179], [2.498, 4.32, 15.179], [1.667, 2.881, 17.427], [4.16, 1.444, 17.427], [1.667, 5.761, 17.427], [4.16, 4.32, 17.427], [1.667, 0.004, 17.427], [4.159, 7.198, 17.427], [0.005, 2.882, 19.689], [2.496, 1.443, 19.689], [0.004, 5.759, 19.689], [2.497, 4.321, 19.689], [0.004, 0.004, 19.689], [2.497, 7.199, 19.689], [0.835, 4.321, 20.89], [3.327, 2.883, 20.889], [0.835, 7.199, 20.889], [3.327, 5.759, 20.89], [0.835, 1.443, 20.89], [3.327, 0.004, 20.89], [1.665, 2.882, 22.092], [4.158, 1.444, 22.092], [1.666, 5.76, 22.092], [4.158, 4.321, 22.092], [1.665, 0.004, 22.092], [4.157, 7.198, 22.092], [0.003, 2.884, 24.357], [2.496, 1.442, 24.356], [0.004, 5.758, 24.356], [2.493, 4.321, 24.355], [0.001, 0.005, 24.355], [2.495, 7.2, 24.357]]}}], "notes_on_the_results": {"notes": ["in cell 1 the two interfaces together hold much more O than the semiconductor's formula gives, as the search could add and remove atoms; a real contact with less O to draw on could have another barrier", "at electron barriers under 0.27 eV the Fermi level is inside r²SCAN's own conduction band, whose electrons may hold the barrier up", "a negative interface energy may mean that the two crystals gain by reacting, or may come from where a free chemical potential was put in its range. The barrier is that of the arrangements found, and another search could give a different one", "the search could add or remove atoms at the chemical potentials given, as if from a reservoir, and the interface energy includes what that gained; had the two crystals been their only source, with pure elements left over, the same cells would give −0.36 J/m², or less if those elements reacted in turn"]}, "run_times": ["structure search with the learned potential PET-MAD (172 atoms): 1,138 s on 16 vCPUs (AMD EPYC).", "r²SCAN relaxation in our DFT code (172 atoms): 246 s on 16 vCPUs (AMD EPYC).", "r²SCAN single point in our DFT code (172 atoms): 1,089 s on 16 vCPUs (AMD EPYC)."]}